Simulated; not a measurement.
{"formula": "AgReO4", "space_group": "I4_1/a", "property": "Seebeck coefficient against doping and temperature", "of": {"carriers": "electrons"}, "method": {"name": "Boltzmann equation at a constant relaxation time, on HSE06's bands with spin–orbit coupling, as our own script fitted them to its levels and r²SCAN's", "program": "The DFT code and BoltzTraP2 26.3.1", "known_error": "In our only tests with gaps over 1 eV in r²SCAN, on three oxides and TiCoSb, whose gaps reach 2.2 eV, it fell short of all 14 measured coefficients, typically by a third."}, "notes": ["BoltzTraP2 interpolated the bands from 190 k-points that symmetry leaves distinct, and misses further points near the edges by about 1 meV.", "Each mass is that of one parabolic band with as many electrons and the same conductivity or Seebeck coefficient.", "The values without an axis are for grains of all orientations side by side.", "While one sign of carrier conducts, the coefficient depends on how the relaxation time changes with energy, and not on its length. The second set of values has scattering in proportion to the density of states, which in doped crystals missed measurements by more, nearly always falling short, and sometimes had the wrong sign.", "The highest power factor is sought among the dopings of 10¹⁷ to 10²¹ per cm³ that give the coefficient the carriers' own sign, and leave the Fermi level within 0.5 eV of the gap.", "Doping only moves the Fermi level in the static crystal's bands, which is crude at 10²¹ per cm³. Phonon drag and polarons are left out, and whether the crystal can be so doped or so heated isn't calculated.", "The remaining notes are on the crystal's structure and ground state.", "r²SCAN puts Cu's and Ag's filled d levels too high, so such a compound's gap is typically 0.8 to 1.5 eV too narrow, and can close."], "values": {"net_doping_per_cm3": [1e+18, 1e+19, 1e+20, 1e+21], "seebeck_coefficient_microvolt_per_K": {"300 K": [-580, -383, -195, -52], "600 K": [-666, -468, -273, -99], "900 K": [-713, -515, -318, -134]}, "seebeck_coefficient_with_scattering_by_density_of_states_microvolt_per_K": {"300 K": [-519, -323, -145, -35], "600 K": [-618, -420, -228, -70], "900 K": [-669, -471, -276, -97]}, "seebeck_coefficient_by_axis_microvolt_per_K": {"a": {"300 K": [-585, -387, -200, -56], "600 K": [-672, -474, -279, -102], "900 K": [-718, -520, -323, -136]}, "c": {"300 K": [-561, -364, -175, -17], "600 K": [-635, -437, -241, -74], "900 K": [-685, -487, -291, -119]}}, "conductivity_over_relaxation_time_1e18_per_ohm_m_s": {"300 K": [0.022, 0.22, 2.1, 17], "600 K": [0.019, 0.19, 1.9, 16], "900 K": [0.017, 0.17, 1.7, 15]}, "conductivity_over_relaxation_time_by_axis_1e18_per_ohm_m_s": {"a": {"300 K": [0.026, 0.26, 2.6, 22], "600 K": [0.024, 0.24, 2.4, 21], "900 K": [0.022, 0.22, 2.2, 20]}, "c": {"300 K": [0.013, 0.13, 1.2, 6.0], "600 K": [0.0095, 0.094, 0.89, 5.6], "900 K": [0.0073, 0.073, 0.7, 5.2]}}, "fermi_level_above_the_conduction_band_bottom_eV": {"300 K": [-0.11, -0.05, 0.02, 0.16], "600 K": [-0.28, -0.16, -0.03, 0.15], "900 K": [-0.47, -0.29, -0.1, 0.13]}, "conductivity_mass_in_electron_masses": {"300 K": [1.3, 1.3, 1.3, 1.7], "600 K": [1.5, 1.5, 1.5, 1.8], "900 K": [1.7, 1.7, 1.7, 1.9]}, "seebeck_mass_in_electron_masses": {"300 K": [2.0, 2.0, 2.0, 1.7], "600 K": [1.9, 1.9, 1.9, 1.8], "900 K": [1.8, 1.8, 1.8, 1.7]}, "highest_power_factor_over_relaxation_time_1e10_W_per_m_K2_s": {"300 K": 8.6, "600 K": 19, "900 K": 28}, "doping_at_that_power_factor_per_cm3": {"300 K": 2e+20, "600 K": 4e+20, "900 K": 6e+20}, "seebeck_coefficient_at_that_power_factor_microvolt_per_K": {"300 K": -148, "600 K": -163, "900 K": -168}, "gap_of_these_bands_eV": 3.54}, "structure": {"origin_choice": 2, "cell": {"a": 5.366, "c": 11.583}, "sites": [["Ag", "4a", 0, 0.25, 0.125], ["Re", "4b", 0, 0.25, 0.625], ["O", "16f", 0.1361, 0.02, 0.7097]], "relaxed_in": "r²SCAN", "starting_structure": "a measured one from the Crystallography Open Database"}, "ground_state": {"method": "r²SCAN", "program": "dft", "energy_above_hull_meV_per_atom": 0, "magnetic_order": "none"}, "notes_on_the_results": {"notes": ["The bands are r²SCAN's, corrected by a fit to HSE06's own levels at 36 k-points. Near the edges the fit misses a point that is left out of it by about 1 meV, on average.", "The bands have a gap of 3.54 eV, against a gap of 2.37 eV in r²SCAN with spin–orbit coupling.", "Within 0.3 eV of their bottom, the conduction bands have minima at a point near k = (0, 0, 0.56) (2 valleys). Here k is in the reciprocal axes of the conventional cell. Valleys with a barrier of under 15 meV between them count as one."]}, "run_times": {"this_property": ["r²SCAN+SOC single point with band energies, 6 runs (12 atoms, 75 k-points): from 6 s (bands at 6 k-points) to 46 s (bands at 86 k-points) on 16 vCPUs (Intel Xeon), summing to 1.8 min.", "Gaussian-process model of a hybrid's correction to the bands, 3 runs: 2 to 3 s each on 4 vCPUs (Intel Xeon), summing to 7 s.", "HSE06+SOC single point with band energies, 2 runs (12 atoms, 3×3×3 k-mesh, light settings): 65 s (bands at 12 k-points) and 86 s (bands at 18 k-points) on 16 vCPUs (Intel Xeon).", "BoltzTraP2, band interpolation and Boltzmann transport (12 atoms, 13 bands, 190 irreducible k-points): 10 s on 4 vCPUs (Intel Xeon).", "BoltzTraP2, band interpolation and search for valleys (12 atoms, 13 bands, 190 irreducible k-points): 3 s on 4 vCPUs (AMD EPYC).", "Together these used 70 vCPU-minutes."]}}